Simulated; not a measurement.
{"formula": "Lu2Ni3B6", "space_group": "Cmmm", "property": "phonon-limited electrical resistivity", "method": {"name": "An attempt at harmonic phonons and their coupling to each spin's electrons by linear response in PBEsol, without spin–orbit coupling", "program": "dft", "known_error": "It leaves out magnons and disorder of the spins, and in our tests it gave 0.24 to 0.79 times the measured resistivities of seven magnets that are ordered at 300 K, and Fe's current a polarisation of 21%, against 77% measured in a film (arXiv:2412.20531)."}, "notes": ["It's in PBEsol since we don't run r²SCAN's linear response on magnets."], "caution": "The crystal's structure or ground state is in some doubt; see the notes after the results.", "structure": {"cell": {"a": 7.598, "b": 8.557, "c": 3.401}, "sites": [["Lu", "4i", 0, 0.2239, 0], ["Ni", "2c", 0.5, 0, 0.5], ["Ni", "4g", 0.2737, 0, 0], ["B", "4h", 0.1125, 0, 0.5], ["B", "8q", 0.2331, 0.3497, 0.5]], "relaxed_in": "r²SCAN", "starting_structure": "a measured one from the Crystallography Open Database"}, "values": {"resistivity_300K_microohm_cm": null}, "ground_state": {"method": "r²SCAN", "program": "dft", "energy_above_hull_meV_per_atom": 0, "magnetic_order": "ferromagnetic", "kind_of_order_is_decided_in_this_method": false}, "notes_on_the_results": {"notes": ["No value is given. PBEsol loses its moments, so the response would be of another state than the ground state's. Either state may be the real one.", "The remaining notes are on the crystal's structure and ground state.", "The magnetic order is undecided, since the lowest states are too close to rank with confidence. DFT often gives a metal weak moments that the real one lacks, so this one's may not be real."]}, "run_times": {"this_property": ["PBEsol single point, 3 runs (11 atoms): from 12 s (80 k-points, spin-polarised) to 33 s (784 k-points, spin-polarised) on 4 vCPUs (Intel Xeon), summing to 62 s.", "PBEsol relaxation (11 atoms, 350 k-points, 6 steps): 31 s on 4 vCPUs (Intel Xeon).", "Together these used 6.2 vCPU-minutes."]}}